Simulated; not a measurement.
{"formula": "Ni8Pt6Al", "space_group": "P-1", "property": "Bader charges", "method": {"name": "r²SCAN, with Bader's analysis of the density", "program": "our DFT code", "known_error": "In our tests on over 100 crystals, our DFT code's and VASP's mean charges of an element differed by 0.01 e in the median, and by about 0.3 e at most, in perchlorates, where our DFT code's match a calculation with all the electrons."}, "notes": ["Sites are numbered by element in the order of the structure's list, and are given only where an element's atoms differ by 0.05 e or more.", "A Bader charge is not an oxidation state: in a salt it's usually smaller, and in an alloy it also counts how the atoms share the space.", "Our own script averages the atoms' charges, and gives any maximum of the density on a bond between two like atoms of a non-metal or metalloid to those atoms.", "Electrons between the atoms, as in an electride, count as an atom's unless the density has a maximum there.", "The values leave out spin–orbit coupling.", "The remaining notes are on the crystal's structure and ground state.", "r²SCAN can give a metal moments that are too large, or that the real one lacks, and can choose the wrong order."], "values": {"mean_charges_e": {"Ni": 0.25, "Pt": -0.69, "Al": 2.16}, "charges_of_unlike_sites_e": {"Ni1": 0.3, "Ni2": 0.24, "Ni3": 0.32, "Ni4": 0.14, "Pt1": -0.73, "Pt2": -0.72, "Pt3": -0.63}, "mean_basin_volumes_Å3": {"Ni": 10.5, "Pt": 17.2, "Al": 4.8}}, "structure": {"cell": {"a": 4.588, "b": 6.887, "c": 6.926, "alpha": 95.65, "beta": 108.28, "gamma": 108.82}, "sites": [["Ni", "2i", 0.0603, 0.4679, 0.3316], ["Ni", "2i", 0.2762, 0.8621, 0.3335], ["Ni", "2i", 0.3314, 0.3338, 0.6651], ["Ni", "2i", 0.3932, 0.8012, -0.0006], ["Pt", "2i", 0.1379, 0.9435, 0.6754], ["Pt", "2i", 0.1932, 0.3935, 0.993], ["Pt", "2i", 0.4796, 0.2753, 0.3406], ["Al", "1a", 0, 0, 0]], "relaxed_in": "r²SCAN", "starting_structure": "a calculated one from the Alexandria database"}, "ground_state": {"method": "r²SCAN", "program": "our DFT code", "energy_above_hull_meV_per_atom": 50, "magnetic_order": "ferromagnetic"}, "run_times": {"this_property": ["Our DFT code, r²SCAN single point with Bader charges (15 atoms, 528 k-points, spin-polarised): 2.9 min on 16 vCPUs (AMD EPYC)."]}}